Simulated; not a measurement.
{"formula": "Ca2NiPd4As3", "space_group": "P-4m2", "property": "orbital make-up of the electronic states", "method": {"name": "r²SCAN, with Löwdin's projections of the states", "program": "our DFT code", "known_error": "In our tests on 61 crystals, our DFT code and VASP agreed within 0.05 eV on a centre and 1 point on a share nine times in ten, but another choice of orbitals often changes a share by 10 to 60% of itself, and typically moves a centre by 0.1 eV, or by 0.3 for an early metal's d and 0.7 for a metal's p."}, "notes": ["Our DFT code projects the states on free atoms' orbitals, made orthogonal by Löwdin's method, and our own script averages over energy, so counts and shares are approximate.", "A shell's centre is the mean energy of the middle 80% of its filled states, over all its element's atoms, and its marks are the means around their 10% and 90% points. Its count includes its share of the bonds, so a formally empty shell has one too.", "Energies are from the Fermi level, and states are counted down to −12 eV, or −17 for As 4s and As 4p. A shell may have gaps between its marks, so its centre is a mean and needn't be a level. Weight in a distant band can pull a mark far out, and the centre too.", "Densities of states are of both spins, and are converged to about 5%, except beside narrow peaks and in dips. Those at the Fermi level are averaged over about 0.1 eV, so beside a steep edge they take in its tail.", "The rest of the states lies in shells that aren't named, such as most elements' outer s, or in no orbital, as between the atoms. Most metals' empty p shells aren't projected on, so their neighbours' counts and shares take in part of that weight.", "The empty d shell of Ca is projected on for the shares, and not for the counts.", "The d shell of Ca is wide enough to take in part of the neighbours' states, so its weight at the Fermi level can be too high.", "The remaining notes are on the crystal's structure and ground state.", "r²SCAN can give a metal moments that are too large, or that the real one lacks, and can choose the wrong order."], "caution": "The crystal's structure or ground state is in some doubt; see the notes after the results.", "structure": {"cell": {"a": 4.257, "c": 10.127}, "sites": [["Ca", "2g", 0, 0.5, 0.2452], ["Ni", "1a", 0, 0, 0], ["Pd", "1c", 0.5, 0.5, 0.5], ["Pd", "1d", 0, 0, 0.5], ["Pd", "2g", 0, 0.5, 0.8754], ["As", "1b", 0.5, 0.5, 0], ["As", "2g", 0, 0.5, 0.6368]], "relaxed_in": "r²SCAN", "starting_structure": "a calculated one from the Alexandria database"}, "values": {"filled_shells": {"Ni 3d": {"electrons_per_atom": 8.9, "centre_eV": -1.63, "lower_mark_eV": -3.7, "upper_mark_eV": -0.5}, "Pd 4d": {"electrons_per_atom": 9.3, "centre_eV": -3.58, "lower_mark_eV": -5.3, "upper_mark_eV": -1.6}, "As 4s": {"electrons_per_atom": 1.7, "centre_eV": -11.73, "lower_mark_eV": -12.3, "upper_mark_eV": -5.9}, "As 4p": {"electrons_per_atom": 3.9, "centre_eV": -3.84, "lower_mark_eV": -5.9, "upper_mark_eV": -0.6}}, "states_at_the_fermi_level_per_eV_per_atom": 0.58, "mean_states_per_eV_per_atom_in_ranges_from_the_fermi_level": {"−1.5 to 0 eV": 0.8, "−0.3 to 0 eV": 0.64, "0 to 0.3 eV": 0.54, "0 to 1.5 eV": 0.39}, "shares_at_the_fermi_level_percent": {"As 4p": 28, "Pd 4d": 27, "Ni 3d": 25, "Ca 3d": 10, "As 4s": 2, "the rest": 8}, "states_at_the_fermi_level_per_eV_per_atom_of_its_element": {"Ca 3d": 0.28, "Ni 3d": 1.47, "Pd 4d": 0.4, "As 4s": 0.043, "As 4p": 0.53}}, "ground_state": {"method": "r²SCAN", "program": "our DFT code", "energy_above_hull_meV_per_atom": 107, "magnetic_order": "antiferromagnetic", "kind_of_order_is_decided_in_this_method": false}, "notes_on_the_results": {"notes": ["Within 1.5 eV of the Fermi level the density of states, per eV and atom and averaged over about 0.1 eV, is highest (1.10) at −1.35 eV. It stays above half of that from −2.18 to +0.08 eV, which reaches beyond those 1.5 eV. Within 1.5 eV of the Fermi level it is lowest (0.27) at +0.95 eV.", "The remaining notes are on the crystal's structure and ground state.", "The magnetic order is undecided, since the lowest states are too close to rank with confidence."]}, "run_times": {"this_property": ["Our DFT code, r²SCAN single point with density of states, 2 runs (20 atoms, 192 k-points, 1,024-point k-mesh for the density of states, spin-polarised): 2.6 to 5.4 min each on 16 vCPUs.", "Of these, the runs added for the analysis of the shells (methods run: r²SCAN) used 87 vCPU-minutes.", "Of these, the runs added for the analysis of the Fermi level (methods run: r²SCAN) used 42 vCPU-minutes.", "A calculation may also rest on runs that weren't added for it."]}}